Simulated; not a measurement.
{"formula": "GaAl2N3", "space_group": "Cm", "property": "Seebeck coefficient against doping and temperature", "of": {"carriers": "holes"}, "method": {"name": "Boltzmann equation at a constant relaxation time, on r²SCAN's bands with spin–orbit coupling", "program": "The DFT code and BoltzTraP2 26.3.1"}, "notes": ["BoltzTraP2 interpolated the bands from 244 k-points that symmetry leaves distinct, and misses further points near the edges by about 1 meV.", "Each mass is that of one parabolic band with as many holes and the same conductivity or Seebeck coefficient.", "The values without an axis are for grains of all orientations side by side. In so low a symmetry the axes are the conductivity's principal ones, which are found anew at each doping and temperature.", "While one sign of carrier conducts, the coefficient depends on how the relaxation time changes with energy, and not on its length. The second set of values has scattering in proportion to the density of states, which in doped crystals missed measurements by more, nearly always falling short, and sometimes had the wrong sign.", "Doping only moves the Fermi level in the static crystal's bands, which is crude at 10²¹ per cm³. Phonon drag and polarons are left out, and whether the crystal can be so doped or so heated isn't calculated.", "The remaining notes are on the crystal's structure and ground state.", "The gap in r²SCAN is typically 20 to 30% too narrow, by our tests."], "caution": "Some of these results are doubtful; see the notes after them.", "values": {"net_doping_per_cm3": [1e+18, 1e+19, 1e+20, 1e+21], "seebeck_coefficient_microvolt_per_K": {"300 K": [652, 455, 264, 111], "600 K": [755, 557, 361, 176], "900 K": [803, 605, 407, 214]}, "seebeck_coefficient_with_scattering_by_density_of_states_microvolt_per_K": {"300 K": [567, 371, 189, 75], "600 K": [691, 493, 300, 137], "900 K": [755, 557, 361, 179]}, "seebeck_coefficient_by_axis_microvolt_per_K": {"best conducting": {"300 K": [637, 440, 253, 110], "600 K": [751, 553, 358, 176], "900 K": [804, 606, 409, 217]}, "second": {"300 K": [660, 462, 268, 108], "600 K": [755, 556, 360, 175], "900 K": [803, 605, 407, 215]}, "third": {"300 K": [676, 478, 285, 116], "600 K": [764, 566, 368, 176], "900 K": [800, 602, 404, 207]}}, "conductivity_over_relaxation_time_1e18_per_ohm_m_s": {"300 K": [0.014, 0.14, 1.4, 13], "600 K": [0.013, 0.13, 1.3, 13], "900 K": [0.013, 0.13, 1.3, 13]}, "conductivity_over_relaxation_time_by_axis_1e18_per_ohm_m_s": {"best conducting": {"300 K": [0.02, 0.2, 1.9, 17], "600 K": [0.018, 0.18, 1.8, 17], "900 K": [0.017, 0.17, 1.7, 17]}, "second": {"300 K": [0.014, 0.14, 1.4, 13], "600 K": [0.013, 0.13, 1.3, 13], "900 K": [0.013, 0.13, 1.3, 12]}, "third": {"300 K": [0.0084, 0.085, 0.87, 9.4], "600 K": [0.0091, 0.091, 0.92, 9.3], "900 K": [0.0089, 0.089, 0.89, 8.8]}}, "fermi_level_below_the_valence_band_top_eV": {"300 K": [-0.12, -0.06, 0.0, 0.1], "600 K": [-0.31, -0.19, -0.07, 0.07], "900 K": [-0.52, -0.35, -0.17, 0.04]}, "conductivity_mass_in_electron_masses": {"300 K": [2.0, 2.0, 2.0, 2.1], "600 K": [2.1, 2.1, 2.1, 2.2], "900 K": [2.2, 2.2, 2.2, 2.2]}, "seebeck_mass_in_electron_masses": {"300 K": [3.4, 3.4, 3.5, 4.1], "600 K": [3.8, 3.8, 3.8, 3.9], "900 K": [3.7, 3.7, 3.7, 3.6]}, "highest_power_factor_over_relaxation_time_1e10_W_per_m_K2_s": {"300 K": 16, "600 K": 40, "900 K": 58}, "doping_at_that_power_factor_per_cm3": {"300 K": 1e+21, "600 K": 1e+21, "900 K": 1e+21}, "seebeck_coefficient_at_that_power_factor_microvolt_per_K": {"300 K": 113, "600 K": 176, "900 K": 214}, "gap_of_these_bands_eV": 3.88}, "structure": {"cell": {"a": 11.475, "b": 3.131, "c": 7.414, "beta": 104.81}, "sites": [["Ga", "2a", 0, 0, 0], ["Ga", "2a", 0.3325, 0, 0.6641], ["Al", "2a", 0.0556, 0, 0.6086], ["Al", "2a", 0.3866, 0, 0.2773], ["Al", "2a", 0.6655, 0, 0.3325], ["Al", "2a", 0.7208, 0, 0.945], ["N", "2a", 0.1281, 0, 0.8691], ["N", "2a", 0.1785, 0, 0.4785], ["N", "2a", 0.4621, 0, 0.5367], ["N", "2a", 0.5144, 0, 0.1574], ["N", "2a", 0.7913, 0, 0.2067], ["N", "2a", 0.8451, 0, 0.8202]], "relaxed_in": "r²SCAN", "starting_structure": "a calculated one from the Materials Project"}, "ground_state": {"method": "r²SCAN", "program": "dft", "energy_above_hull_meV_per_atom": 6, "magnetic_order": "none"}, "notes_on_the_results": {"notes": ["The bands have a gap of 3.88 eV, against a gap of 3.88 eV without spin–orbit coupling.", "Within 0.3 eV of their top, the valence bands have maxima at Γ (one valley), at Γ (one valley, 0.02 eV lower) and at Γ (one valley, 0.07 eV lower).", "The highest power factor is sought among the dopings of 10¹⁷ to 10²¹ per cm³ that give the coefficient the carriers' own sign, and leave the Fermi level within 0.5 eV of the gap. At 600 and 900 K it is still rising at one of those limits."], "on_the_method": {"known_error": "In our only tests with gaps over 1 eV in r²SCAN, on three oxides and TiCoSb, whose gaps reach 2.2 eV, it fell short of all 14 measured coefficients, typically by a third."}}, "run_times": {"this_property": ["r²SCAN+SOC single point with band energies, 3 runs (12 atoms, 81 k-points): from 10 s (bands at 33 k-points) to 19 s (bands at 131 k-points) on 16 vCPUs (AMD EPYC), summing to 46 s.", "BoltzTraP2, band interpolation and Boltzmann transport (12 atoms, 18 bands, 244 irreducible k-points): 11 s on 4 vCPUs (AMD EPYC).", "BoltzTraP2, band interpolation and search for valleys (12 atoms, 18 bands, 244 irreducible k-points): 5 s on 4 vCPUs (AMD EPYC).", "Together these used 13 vCPU-minutes."]}}